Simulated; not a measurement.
{"formula": "La4Pd10In21", "space_group": "C2/m", "property": "Bader charges", "method": {"name": "r²SCAN, with Bader's analysis of the density", "program": "our DFT code", "known_error": "In our tests on over 100 crystals, our DFT code's and VASP's mean charges of an element differed by 0.01 e in the median, and by about 0.3 e at most, in perchlorates, where our DFT code's match a calculation with all the electrons."}, "notes": ["Sites are numbered by element in the order of the structure's list, and are given only where an element's atoms differ by 0.05 e or more.", "A Bader charge is not an oxidation state: in a salt it's usually smaller, and in an alloy it also counts how the atoms share the space.", "Our own script averages the atoms' charges, and gives any maximum of the density on a bond between two like atoms of a non-metal or metalloid to those atoms.", "Electrons between the atoms, as in an electride, count as an atom's unless the density has a maximum there."], "values": {"mean_charges_e": {"La": 1.41, "Pd": -0.92, "In": 0.17}, "charges_of_unlike_sites_e": {"Pd1": -0.91, "Pd2": -0.91, "Pd3": -1.0, "Pd4": -0.93, "Pd5": -0.87, "In1": 0.25, "In2": 0.01, "In3": 0.32, "In4": 0.02, "In5": 0.17, "In6": 0.03, "In7": 0.02, "In8": 0.16, "In9": 0.29, "In10": 0.36, "In11": 0.28}, "mean_basin_volumes_Å3": {"La": 22.8, "Pd": 21.6, "In": 21.6}}, "structure": {"cell": {"a": 23.424, "b": 4.557, "c": 17.355, "beta": 124.7}, "sites": [["La", "4i", 0.2708, 0, 0.6748], ["La", "4i", 0.3784, 0, 0.1676], ["Pd", "4i", 0.005, 0, 0.6867], ["Pd", "4i", 0.154, 0, 0.3884], ["Pd", "4i", 0.2502, 0, 0.8847], ["Pd", "4i", 0.366, 0, 0.3961], ["Pd", "4i", 0.4755, 0, 0.8899], ["In", "2a", 0, 0, 0], ["In", "4i", 0.0416, 0, 0.8685], ["In", "4i", 0.1013, 0, 0.4965], ["In", "4i", 0.1146, 0, 0.204], ["In", "4i", 0.1288, 0, 0.6957], ["In", "4i", 0.2018, 0, 0.0015], ["In", "4i", 0.2502, 0, 0.2066], ["In", "4i", 0.3, 0, 0.4971], ["In", "4i", 0.3843, 0, 0.9482], ["In", "4i", 0.4355, 0, 0.7037], ["In", "4i", 0.4917, 0, 0.408]], "relaxed_in": "r²SCAN", "starting_structure": "a measured one from the Crystallography Open Database"}, "ground_state": {"method": "r²SCAN", "program": "our DFT code", "energy_above_hull_meV_per_atom": 0, "magnetic_order": "none"}, "run_times": {"this_property": ["Our DFT code, r²SCAN single point with Bader charges (35 atoms, 135 k-points): 89 s on 16 vCPUs (AMD EPYC)."]}}